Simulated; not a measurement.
{"film": "amorphous In–Ga–Zn oxide (In:Ga:Zn = 1:1:2)", "defect": "one added F", "series": "Added F atoms in amorphous In–Ga–Zn oxide (In:Ga:Zn = 1:1:2), from site to site", "method": "Plane-wave PAW DFT in our DFT code, at the one k-point (¼, ¼, ¼) and at the film's own fixed lattice. r²SCAN found the structures, with the middle of a smooth cutoff at 330 eV in the searches and then at 540 eV. HSE06, DD-PBE0 and HISS are single points at those structures, at 510 eV. DD-PBE0 has 1/ε∞ = 0.28 of exact exchange, by the film's calculated ε∞, and HISS is a double range-separated hybrid. An even number of electrons was relaxed without spin, and then tested for a lower magnetic state in r²SCAN, but not in the hybrids. \"HSE06, relaxed\" is no single point, but has each structure converged again in HSE06. At each charge DFT relaxed starting structures about the site. Where a first round of those gave a form of the wanted sort, with an even number of electrons, a learned potential proposed more. The lowest form of that sort was taken, which needn't be the lowest in the cell. Where hops were searched, it then settled, step by step, into any lower minimum that it reaches with its charge kept, either over less than 0.2 eV or, if that minimum is no hop away, by a way no higher than its lowest hop. The film wasn't annealed about it. Only the ion F⁻ was searched, between the film's atoms or in the place of an O that it pushes out. The first starts lay within about 3.5 Å of the chosen O, and were followed wherever they relaxed to. A formation energy has the Fermi level at the same method's conduction edge, counts F from ½F₂ at rest, and has Kumagai and Oba's correction for a charge's images. The edges are from a 2×2×2 mesh through Γ. Electrons that spread over more than a quarter of the atoms are the band's, and give no value. Atoms' charges and spins, lengths and harmonic wavenumbers are r²SCAN's, the last with all but the defect's own atoms held. A free energy adds the ideal gases, those atoms' modes and an O₂'s spin states, less the chosen O's three modes for each O of the film that those atoms include or replace, and no other change in the film's vibrations or edges. To see whether the glass itself had relaxed, each of r²SCAN's forms was undone and relaxed, which can miss a gain. A form one hop away wasn't, and may include one. It's the end of a hop that was recorded, and others may end lower. In, Ga and Zn count as bonded to O, F or N within 2.65, 2.35 and 2.5 Å, and to Cl within 0.35 more. Two anions are bonded within 2.1 Å, or 2.3 with Cl. A metal's count of O leaves out an added O₂. Its bond to O is broken or made if it passes that length by 0.15 Å on both sides. Coordinates are in Å from the middle of the defect's anions, or from the O that has most of a lone hole, as are a form's distances to the chosen site and to other forms. The film's change leaves out any atom that is added or taken out, with its bonds.", "film's_making": "The film is modelled by 8 cubic, periodic and stoichiometric cells of 162 atoms, with no surface and no hydrogen of their own. A learned potential cooled each from a melt, at 30 K/ps from 1,900 to 700 K, at no pressure. Most compositions were cooled more slowly, but those like this one then tend to crystallise. r²SCAN relaxed the cells to zero pressure, though a cube keeps a shear stress of about 1 GPa, and aged them: it put a vacancy (neutral, and +2) or a proton at each O, or a hydride beside each metal atom, relaxed, undid that and relaxed again, and kept any form that was over 0.04 eV lower with no O–O or metal–metal bond. A wider search can still find lower ones. A sputtered or ALD film isn't made so, and its structure may differ.", "known_errors": "At 30 sites of ten such defects in three compositions, r²SCAN's search was repeated with up to twice the starts and other random shakes. Of their 55 forms, 51 kept their energy within 0.05 eV. The other four differed by 0.3 to 0.5 eV (20 to 35% of r²SCAN's mean gap), two each way, so a search can miss a lower form. In cells four times as large, relaxed again in r²SCAN at the lower cutoff and with no new search, 55 formation energies moved by 0.13 eV, and 39 levels by 0.12 (root mean squares; both about 9% of that gap). Those of charged added O, of two holes and of two trapped electrons moved by up to 0.5. At the same structures, 16 r²SCAN levels differed in VASP by 0.04 eV, and 47 formation energies by 0.08 (root mean squares; 3 and 6% of that gap).", "lab_check": "No energy or level of this defect in an amorphous film was compared with a measurement, so those and their trends with composition are unchecked. In crystals, the enthalpies of making ZnF₂ and GaF₃ from their metals' oxides and F₂, with O₂ given off, were compared with measured ones, at 298 K and with r²SCAN's harmonic modes. HSE06's were 2.5% off (0.05 eV for each F; a root mean square), within our bar of 0.2 eV, r²SCAN's and DD-PBE0's 3%, and HISS's 6%. HSE06's gap of amorphous InGaZnO₄ is 21% under measured ones, and DD-PBE0's and HISS's are 8 to 9% over.", "cell": {"atoms": "In18 Ga18 Zn36 O90", "side_Å": 12.8, "film's_density_g/cm³": 5.67}, "site": "cell 6, site 156, an O that was chosen at random, apart from its cell's others", "cell's_gap_eV": {"r²SCAN": 1.37, "HSE06": 2.51, "DD-PBE0": 3.5, "HISS": 3.43, "HSE06, relaxed": 2.55}, "calculated_static_permittivity_in_the_correction": 11.5, "charges": [{"charge": "−1", "starting_structures": "54", "it_is": "a fluoride ion", "its_anions": [{"atom": "F", "its_metals_(and_how_many_O_each_has)": "Zn at 2.01 Å (3 O), In at 2.15 Å (4 O)", "Bader_charge_e": -0.8}], "from_the_chosen_site_Å": 6.65, "film's_change": {"furthest_move": "O by 0.68 Å", "move_over_0.5_Å": "2 O and 2 Zn", "bonds_broken": "3 Zn–O", "bonds_made": "1 Zn–O"}, "atoms_within_3.5_Å_xyz": "F 0.00 0.00 0.00; Zn 0.45 1.93 -0.31; In -1.88 -0.96 0.44; O -0.71 -1.67 2.07; Zn 2.61 0.23 1.09; O 0.18 1.79 -2.21; O 1.44 0.49 2.61; O -2.31 -1.31 -1.54; O -0.64 2.87 1.02; O 2.40 2.02 0.14; O -2.99 0.80 1.04; Ga -0.07 -0.43 3.27; Zn 0.04 -3.24 1.17", "its_own_atoms'_wavenumbers_cm⁻¹": [391, 204, 171], "formation_energy_eV": {"r²SCAN": -3.55, "HSE06": -3.56, "DD-PBE0": -4.02, "HISS": -4.22, "HSE06, relaxed": -3.59}, "of_which_the_images'_correction_in_r²SCAN_eV": 0.1, "to_add_for_a_free_energy_eV": {"against": "1 bar of F₂", "100 °C": 0.31}}], "notes": ["At charge −1, this is the form into which it settled while its hops were searched, 0.03 eV under the first search's lowest in r²SCAN.", "At charge −1, the film doesn't go back once the defect is undone, but in r²SCAN stays 0.06 eV over where it began."], "note_on_the_runs": "A run of rough relaxations has up to four, with the time of all and the steps of the longest.", "run_times": ["rough r²SCAN relaxations of a search, in our DFT code, 17 runs (162 to 163 atoms): 90 to 1,230 s each on 4 vCPUs (AMD EPYC, Intel Xeon).", "relaxations with a learned potential, and not DFT (163 atoms): 5 s on one shared H100.", "r²SCAN relaxation and single point, in our DFT code, 3 runs (162 to 163 atoms): 329 to 739 s each on 8 vCPUs (Intel Xeon).", "single points in HSE06, DD-PBE0, HISS, with the search for lower states, in our DFT code, 2 runs (163 atoms): 43 to 55 s each on one H100.", "HSE06 relaxation and single point, in our DFT code (163 atoms): 24 s on one H100.", "r²SCAN force constants by finite differences, in our DFT code, 3 runs (162 to 163 atoms): 165 to 621 s each on 8 vCPUs (AMD EPYC, Intel Xeon).", "the molecule F₂ in each method, with its modes, in our DFT code (2 atoms): 385 s on 8 vCPUs (Intel Xeon).", "HSE06 relaxation and single point, in our DFT code (163 atoms): 489 s on 16 vCPUs (AMD EPYC).", "rough r²SCAN relaxations of a search, in our DFT code (162 atoms): 96 s on 8 vCPUs (Intel Xeon).", "r²SCAN relaxation and single point, in our DFT code (162 atoms): 12 s on one H200.", "single points in HSE06, DD-PBE0, HISS, with the search for lower states, in our DFT code (162 atoms): 47 s on one H200.", "HSE06 relaxation and single point, in our DFT code (162 atoms): 20 s on one H200.", "single points in r²SCAN, HSE06, DD-PBE0, HISS, with the search for lower states, in our DFT code (162 atoms): 113 s on one H200.", "single points in HSE06, with the search for lower states, in our DFT code (162 atoms): 34 s on one H200."]}